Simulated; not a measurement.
{"formula": "Rb3NpSb2Te6", "space_group": "C2/m", "property": "Bader charges", "method": {"name": "r²SCAN+rVV10, with Bader's analysis of the density", "program": "our DFT code", "known_error": "In our tests on over 100 crystals, our DFT code's and VASP's mean charges of an element differed by 0.01 e in the median, and by about 0.3 e at most, in perchlorates, where our DFT code's match a calculation with all the electrons."}, "notes": ["A Bader charge is not an oxidation state: in a salt it's usually smaller, and in an alloy it also counts how the atoms share the space.", "Our own script averages the atoms' charges, and gives any maximum of the density on a bond between two like atoms of a non-metal or metalloid to those atoms.", "The values leave out spin–orbit coupling.", "The remaining notes are on the crystal's structure and ground state.", "A partly filled 5f shell has several states in r²SCAN, and a calculation can end in one that is up to 0.1 eV per atom above the lowest, with another gap and another ranking of the magnetic orders.", "The ground state's moments on neptunium are the spins alone, without the orbital moments that spin–orbit coupling brings. The real moments on neptunium, and their order, may be quite different, or they may vanish.", "With moments on an open 5f shell, the gap in r²SCAN+rVV10 was typically one to two thirds of HSE06's in our tests, both without spin–orbit coupling, which may narrow them.", "With spin–orbit coupling a gap in r²SCAN+rVV10 is usually too narrow, so it needn't be nearer the real one than the gap without.", "r²SCAN+rVV10 can choose the wrong magnetic order, or give one to a crystal that really has none."], "caution": "The crystal's structure or ground state is in some doubt; see the notes after the results.", "structure": {"cell": {"a": 7.848, "b": 13.593, "c": 8.854, "beta": 107.21}, "sites": [["Rb", "2a", 0, 0, 0], ["Rb", "4g", 0, 0.3356, 0], ["Np", "2d", 0, 0.5, 0.5], ["Sb", "4h", 0, 0.167, 0.5], ["Te", "4i", 0.2266, 0, 0.7013], ["Te", "8j", 0.2378, 0.3298, 0.7023]], "relaxed_in": "r²SCAN+rVV10", "starting_structure": "a calculated one from the Alexandria database"}, "values": {"mean_charges_e": {"Rb": 0.77, "Np": 1.67, "Sb": 0.74, "Te": -0.91}, "mean_basin_volumes_Å3": {"Rb": 30.1, "Np": 24.5, "Sb": 25.6, "Te": 47.5}}, "ground_state": {"method": "r²SCAN+rVV10", "program": "our DFT code", "energy_above_hull_meV_per_atom": 6, "magnetic_order": "antiferromagnetic"}, "notes_on_the_results": {"notes": ["The remaining notes are on the crystal's structure and ground state.", "The spins lie 7.8 Å or more apart and hardly couple, so they would be paramagnetic at all but the lowest temperatures.", "The ground state's band edges weren't searched for again with spin–orbit coupling, so its gap with that may be too wide."]}, "run_times": {"this_property": ["Our DFT code, r²SCAN+rVV10 single point with Bader charges (24 atoms, 48 k-points, spin-polarised): 3.3 min on 16 vCPUs (Intel Xeon)."]}}